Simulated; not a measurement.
{"formula": "AgBr2Cl5", "space_group": "P1", "property": "spin–orbit splittings at the band edges", "method": {"name": "r²SCAN with spin–orbit coupling", "program": "dft", "known_error": "In our tests on 11 semiconductors with no atom heavier than tellurium, r²SCAN's split-off energies were typically 5% under the measured ones (in Carrier and Wei, arXiv:cond-mat/0403409), while its gaps are usually too narrow, and its spin splittings have had only one test against measurement (Sakano et al., arXiv:1205.3005)."}, "notes": ["The bands, and so the gap, were made self-consistent with spin–orbit coupling, with no atom moved.", "Coordinates of k are in the reciprocal axes of the conventional cell.", "The remaining notes are on the crystal's structure and ground state.", "r²SCAN+rVV10 puts Cu's and Ag's filled d levels too high, so such a compound's gap is typically 1 to 2 eV too narrow, and can close."], "caution": "The crystal's structure or ground state is in some doubt; see the notes after the results.", "structure": {"cell": {"a": 5.528, "b": 7.176, "c": 6.4, "alpha": 65.78, "beta": 65.97, "gamma": 77.19}, "sites": [["Ag", "1a", 0, 0, 0], ["Br", "1a", 0.4576, 0.4989, 0.0847], ["Br", "1a", 0.9017, 0.0734, 0.5362], ["Cl", "1a", 0.0177, 0.6326, 0.252], ["Cl", "1a", 0.4087, 0.9398, 0.312], ["Cl", "1a", 0.4375, 0.7272, 0.6555], ["Cl", "1a", 0.4904, 0.1892, 0.7099], ["Cl", "1a", 0.9078, 0.3761, -0.0978]], "relaxed_in": "r²SCAN+rVV10", "starting_structure": "a calculated one from the Alexandria database"}, "values": {"r²SCAN_gap_without_the_coupling_eV": 1.57, "r²SCAN_gap_with_the_coupling_eV": 1.54, "valence_top_at": "near k = (0.31, −0.15, 0.52)", "conduction_bottom_at": "near k = (0.42, 0.34, −0.12)", "valence_spin_splitting_meV": 43, "conduction_spin_splitting_meV": 18, "conduction_spin_splitting_coefficient_α_eV_Å": 0.12}, "ground_state": {"method": "r²SCAN+rVV10", "program": "dft", "energy_above_hull_meV_per_atom": 71, "magnetic_order": "none"}, "notes_on_the_results": {"notes": ["Without the coupling, neither edge is a threefold level that lies clear of the other bands, so no split-off energy is given.", "Spins at the valence edge: the band's two branches lie 43 meV apart, with their spins roughly along [3 −1 −1]. The edge is a valley away from the k-points at which time reversal makes them meet, so it has no linear coefficient. Of such points the band comes nearest to the edge at the zone-boundary point k = (0.5, 0, 0.5), 47 meV lower, near which its branches part by 2αk, with α of 0.15 eV Å roughly along [3 0 −1], under 0.05 roughly along [1 −3 2], and next to nothing at right angles to both.", "Spins at the conduction edge: the band's two branches lie 18 meV apart. The edge lies 0.161 Å⁻¹ from the zone-boundary point k = (0.5, 0.5, 0), where time reversal makes them meet, and 5.4 meV lower than the band there. Near that point they part by 2αk, with a linear coefficient α of 0.12 eV Å roughly along [0 1 −3] and next to nothing across it. The edge's offset is partly in a direction with less splitting, and parts the levels only as 0.084 Å⁻¹ would at the largest α. The spins keep mostly to one axis, roughly along [1 1 0]. Their component along it makes up 98% of their squared length, with each direction of k weighted by its splitting squared. Rashba's pattern makes up 40% of the spins' squared length, with the same weights.", "The remaining notes are on the crystal's structure and ground state.", "The crystal's relaxation moved far from the starting structure."]}, "run_times": {"this_property": ["r²SCAN single point (8 atoms, 48 k-points): 18 s on 4 vCPUs (Intel Xeon).", "r²SCAN single point (8 atoms, 210 k-points): 9 s on 16 vCPUs (Intel Xeon).", "r²SCAN single point with band energies (8 atoms, 48 k-points, bands at 191 k-points): 13 s on 16 vCPUs (Intel Xeon).", "r²SCAN single point with band energies, 2 runs (8 atoms, 48 k-points): 21 s (bands at 89 k-points) and 25 s (bands at 60 k-points) on 4 vCPUs (Intel Xeon).", "r²SCAN+SOC single point with band energies (8 atoms, 48 k-points, with a search for the band edges over many further k-points): 51 s on 16 vCPUs (Intel Xeon).", "Together these used 24 vCPU-minutes."]}}